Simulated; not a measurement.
{"formula": "PtZnGa", "space_group": "P4/nmm", "property": "plasma frequency and Fermi velocity", "method": {"name": "r²SCAN", "program": "The DFT code and BoltzTraP2 26.3.1", "known_error": "In our tests on 28 metals, its plasma frequencies missed the measured ones by 13% in the median and were mostly too high, most of all in the magnets Fe and FeSn, at 1.7 and 2.6 times the measured."}, "notes": ["BoltzTraP2 interpolated the bands from 468 irreducible k-points. The sums over the Fermi surface are at 300 K, without spin–orbit coupling. The plasma frequency is Drude's, unscreened. All electrons are taken to have one mean free path λ, which isn't calculated. Correlations that make electrons heavier are left out."], "structure": {"origin_choice": 2, "cell": {"a": 4.192, "c": 5.899}, "sites": [["Pt", "2c", 0.25, 0.25, 0.2602], ["Zn", "2a", 0.75, 0.25, 0], ["Ga", "2b", 0.75, 0.25, 0.5]], "relaxed_in": "r²SCAN", "starting_structure": "a calculated one from the Alexandria database"}, "values": {"plasma_frequency_eV": 7.69, "rms_fermi_velocity_1e5_m_per_s": 10.4, "resistivity_times_mean_free_path_1e-16_ohm_m2": 9.08, "lowest_plasma_frequency_eV": 7.14, "highest_plasma_frequency_eV": 7.95, "resistivity_times_mean_free_path_along_best_axis_1e-16_ohm_m2": 8.44, "resistivity_times_mean_free_path_along_worst_axis_1e-16_ohm_m2": 10.7}, "ground_state": {"method": "r²SCAN", "program": "dft", "energy_above_hull_meV_per_atom": 44, "magnetic_order": "none"}, "notes_on_the_results": {"notes": ["The plasma frequency is 7.95 eV in the ab plane and 7.14 along c, with a root mean square of 7.69. On their own k-mesh, these sums have 0.36 states per eV and atom at the Fermi level.", "The resistivity times λ is 8.44 × 10⁻¹⁶ Ω m² in the ab plane and 10.7 along c, with a harmonic mean of 9.08.", "The remaining notes are on the crystal's structure and ground state.", "Another structure of this formula, one from Alexandria in space group P4_2/mmc, lies 9 meV per atom below the crystal."]}, "run_times": {"this_property": ["r²SCAN single point with band energies, 4 runs (6 atoms, 490 k-points): from 14 s to 38 s (both of those: bands at 320 k-points) on 4 vCPUs, summing to 87 s.", "r²SCAN single point with band energies (6 atoms, 490 k-points, bands at 468 k-points): 17 s on 16 vCPUs (Intel Xeon).", "BoltzTraP2, band interpolation and Boltzmann transport, 3 runs (6 atoms, 6 bands): from 9 s (189 irreducible k-points) to 16 s (468 irreducible k-points) on 4 vCPUs (AMD EPYC), summing to 35 s.", "Together these used 13 vCPU-minutes."]}}